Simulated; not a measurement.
{"formula": "Sc3Ru2Ga4", "space_group": "C2/m", "property": "plasma frequency and Fermi velocity", "method": {"name": "r²SCAN", "program": "The DFT code and BoltzTraP2 26.3.1", "known_error": "In our tests on 28 metals, its plasma frequencies missed the measured ones by 13% in the median and were mostly too high, most of all in the magnets Fe and FeSn, at 1.7 and 2.6 times the measured."}, "notes": ["BoltzTraP2 interpolated the bands from 1089 irreducible k-points. The sums over the Fermi surface are at 300 K, without spin–orbit coupling. The plasma frequency is Drude's, unscreened. All electrons are taken to have one mean free path λ, which isn't calculated. Correlations that make electrons heavier are left out."], "values": {"plasma_frequency_eV": 2.66, "rms_fermi_velocity_1e5_m_per_s": 3.84, "resistivity_times_mean_free_path_1e-16_ohm_m2": 28.0, "lowest_plasma_frequency_eV": 2.0, "highest_plasma_frequency_eV": 3.15, "resistivity_times_mean_free_path_along_best_axis_1e-16_ohm_m2": 21.6, "resistivity_times_mean_free_path_along_worst_axis_1e-16_ohm_m2": 46.2}, "structure": {"cell": {"a": 10.195, "b": 4.322, "c": 8.1, "beta": 121.27}, "sites": [["Sc", "2a", 0, 0, 0], ["Sc", "4i", 0.3379, 0, 0.3275], ["Ru", "4i", 0.3669, 0, 0.6908], ["Ga", "4i", 0.0753, 0, 0.4059], ["Ga", "4i", 0.3168, 0, 0.9706]], "relaxed_in": "r²SCAN", "starting_structure": "a calculated one from the Alexandria database"}, "ground_state": {"method": "r²SCAN", "program": "dft", "energy_above_hull_meV_per_atom": 40, "magnetic_order": "none"}, "notes_on_the_results": {"notes": ["The plasma frequency is 3.15 eV along b, 2.71 at 19° from a and 2.00 at 19° from the normal to the ab plane, with a root mean square of 2.66. On their own k-mesh, these sums have 0.31 states per eV and atom at the Fermi level.", "The resistivity times λ is 21.6 × 10⁻¹⁶ Ω m² along b, 25.4 at 17° from a and 46.2 at 17° from the normal to the ab plane, with a harmonic mean of 28.0."]}, "run_times": {"this_property": ["r²SCAN single point with band energies, 5 runs (9 atoms, 324 k-points): from 11 s (bands at 148 k-points) to 27 s (bands at 1,089 k-points) on 16 vCPUs (AMD EPYC), summing to 88 s.", "BoltzTraP2, band interpolation and Boltzmann transport, 3 runs (9 atoms, 5 bands): from 3 s (148 irreducible k-points) to 7 s (1,089 irreducible k-points) on 4 vCPUs (AMD EPYC), summing to 13 s.", "Together these used 24 vCPU-minutes."]}}